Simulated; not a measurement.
{"formula": "YSc4Al5", "space_group": "P4/mmm", "property": "pair of antisites", "of": {"defect": "Sc and Y on each other's sites", "charge": 0}, "method": {"name": "r²SCAN supercell, relaxed in a fixed cell", "program": "dft", "known_error": "It wasn't checked against measurement; in our tests larger cells changed it by up to 0.52 eV, and may change it by more where the two atoms aren't neighbours or leave their sites."}, "notes": ["Two nearby atoms of unlike elements, from among Al, Sc and Y, were exchanged in a supercell of 80 atoms that repeats every 9.7 Å, and all atoms were relaxed in the fixed cell.", "An element's sites are numbered in the order in which the structure lists them."], "values": {"energy_to_exchange_two_nearby_atoms_eV": 0.21}, "structure": {"cell": {"a": 3.424, "c": 17.028}, "sites": [["Y", "1a", 0, 0, 0], ["Sc", "2g", 0, 0, 0.2098], ["Sc", "2g", 0, 0, 0.4034], ["Al", "1d", 0.5, 0.5, 0.5], ["Al", "2h", 0.5, 0.5, 0.1146], ["Al", "2h", 0.5, 0.5, 0.3067]], "relaxed_in": "r²SCAN", "starting_structure": "a calculated one from the Alexandria database"}, "ground_state": {"method": "r²SCAN", "program": "dft", "energy_above_hull_meV_per_atom": 21, "magnetic_order": "none"}, "notes_on_the_results": {"notes": ["The cheapest pair is Sc2–Y (6.87 Å), whose exchange takes 0.21 eV.", "The mean distance to the atoms that were nearest to each site goes from 2.93 to 3.03 Å with Y on Sc2's site (8 Al) and from 3.21 to 3.15 Å with Sc on Y's site (4 Y and 8 Al, which end at 3.02 to 3.40 Å).", "A learned potential (PET-OMat) gave DFT its first guesses, and found no other low minimum by pushing the atoms around this pair, leaving aside any in which it goes back. Also relaxed: Sc2–Y (7.68 Å), 0.02 eV higher; Sc1–Y (3.57 Å), 0.02 eV higher. Further pairs were relaxed only with that potential, which puts Al3–Sc1 (2.93 Å), Al3–Sc2 (2.93 Å), Al2–Sc1 (2.91 Å) and 5 more higher, though it can misrank them."]}, "run_times": {"this_property": ["The learned potential PET-OMat, relaxations of a supercell with an antisite pair (80 atoms, 11 defect positions): 48 s on 16 vCPUs (AMD EPYC).", "r²SCAN relaxation in a fixed cell, 4 runs (80 atoms, 18 k-points): from 39 s (5 steps) to 50 s (4 steps) on 16 vCPUs (AMD EPYC), summing to 3.0 min.", "r²SCAN single point, 9 runs (80 atoms): from 54 s to 2.0 min (both of those: 100 k-points) on 16 vCPUs (AMD EPYC), summing to 12 min.", "r²SCAN single point, 2 runs (10 atoms): 11 s (144 k-points) and 20 s (800 k-points) on 4 vCPUs (AMD EPYC).", "Together these used 4.3 vCPU-hours.", "Its runs, timed or not, include those on the perfect crystal."]}}